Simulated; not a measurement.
{"formula": "Ti2FeNi", "space_group": "P4/mmm", "property": "relaxed structure and formation energy", "method": {"name": "r²SCAN", "program": "dft", "known_error": "On magnetic metals in our tests, it missed measured formation enthalpies by 0.08 eV per atom and volumes by 2% on average. Its competing phases and elements may have used any of our builds. Put on one zero, their energies agreed within 0.13 meV per atom in nine of ten, but about one magnetic run in fifty ended in another state."}, "notes": ["A learned potential took the relaxation's first steps, and DFT finished it. No distortion of lower symmetry was looked for, except any that an order of spins or orbitals brings, so the crystal may be unstable against one.", "The hull is built from a list of measured and predicted phases of these elements, in the same method. Most of those were relaxed by a learned potential and then loosely by DFT, which in a few left the potential's cell as it was.", "In our tests the cohesive energies of 22 transition metals missed by 0.4 eV per atom on average, and a compound carries its elements' errors in proportion.", "The states at the Fermi level are averaged over about 0.1 eV.", "The formation energy is relative to ω-Ti (lower in r²SCAN than its usual form), ferromagnetic bcc Fe and ferromagnetic fcc Ni.", "r²SCAN puts the magnetic metals Cr, Fe and Co too low in energy beside many of their compounds, so one that has been made can seem unstable, most of all where that element is among its competing phases. In our tests, the formation energies of CoSb, Co₂P, Zr₂Co, HfCo₂, FeGe, FeSi and Cr₃Si lay about 0.1 to 0.2 eV per atom above measured ones, but those of Pt's alloys with Cr or Fe (CrPt₃, FePt, FePt₃ and Fe₃Pt) lay about as far below.", "r²SCAN can give a metal moments that are too large, or that the real one lacks, and can choose the wrong order."], "caution": "Some of these results are doubtful; see the notes after them.", "structure": {"cell": {"a": 3.006, "c": 5.897}, "sites": [["Ti", "2g", 0, 0, 0.2451], ["Fe", "1c", 0.5, 0.5, 0], ["Ni", "1d", 0.5, 0.5, 0.5]], "relaxed_in": "r²SCAN", "before_relaxation": {"source": "a calculated one from the Alexandria database", "space_group": "P4/mmm", "cell": {"a": 2.968, "c": 6.023}, "sites": [["Ti", "2g", 0, 0, 0.2448], ["Fe", "1c", 0.5, 0.5, 0], ["Ni", "1d", 0.5, 0.5, 0.5]]}}, "values": {"formation_energy_eV_per_atom": -0.293, "energy_above_hull_meV_per_atom": 21, "cohesive_energy_eV_per_atom": 4.96, "band_gap_eV": 0.0, "states_at_fermi_level_per_eV_per_atom": 0.92, "unenhanced_sommerfeld_coefficient_mJ_per_K2_per_mol_of_atoms": 2.16, "density_g_per_cm3": 6.55, "volume_Å3_per_atom": 13.32, "magnetic_order": "ferromagnetic", "kind_of_order_is_decided_in_this_method": false, "net_moment_μB_per_formula_unit": 0.45, "dimensions_of_bonding": 3, "is_polar": false, "nearest_neighbours_Å": {"Ti–Fe": 2.57, "Ti–Ni": 2.6}, "neighbours": {"Ti": "4 Fe at 2.57 Å, 4 Ni at 2.60 Å and 6 Ti (1 at 2.89 and 5 at 3.01 Å)", "Fe": "8 Ti at 2.57 Å, 2 Ni at 2.95 Å and 4 Fe at 3.01 Å", "Ni": "8 Ti at 2.60 Å, 2 Fe at 2.95 Å and 4 Ni at 3.01 Å"}, "lowest_mixture_of_other_formulas": [{"formula": "TiFe", "space_group": "Pm-3m", "share_of_atoms": 0.5, "formation_energy_eV_per_atom": -0.228, "structure_is_from": "the Materials Project"}, {"formula": "TiNi", "space_group": "Cmcm", "share_of_atoms": 0.5, "formation_energy_eV_per_atom": -0.4, "structure_is_from": "the Materials Project"}], "energy_above_that_mixture_meV_per_atom": 21}, "measured": ["Measured on Ti2FeNi (alloy, Pm-3m): formation enthalpy -136.8 kJ/mol (300 K, solution calorimetry in liquid Al).", "Measured on Ti2FeNi (alloy, Pm-3m): formation enthalpy -136.8 kJ/mol, or -0.3545 eV/atom (300 K, solution calorimetry in liquid Al)."], "notes_on_the_results": {"notes": ["Another structure of this formula, one built by analogy with a form of Ti₂MnNi, in space group Fm-3m, lies 28 meV per atom above the crystal.", "The magnetic order is undecided, since the lowest states are too close to rank with confidence."]}, "run_times": {"relaxation_and_ground_state": ["The learned potential PET-OMat, first guess at the structure, which DFT may not use (4 atoms): 8 s on 4 vCPUs (AMD EPYC).", "r²SCAN single point, 5 runs (4 atoms, spin-polarised): from 23 s (810 k-points, light settings) to 44 s (192 k-points) on 4 vCPUs (AMD EPYC), summing to 2.6 min.", "r²SCAN relaxation (4 atoms, 726 k-points, spin-polarised, 5 steps): 14 s on 4 vCPUs (AMD EPYC).", "r²SCAN relaxation, 4 runs (spin-polarised): from 12 s (8 atoms, 336 k-points, 5 steps) to 25 s (16 atoms, 196 k-points, 4 steps) on 16 vCPUs (AMD EPYC), summing to 68 s.", "r²SCAN single point, 13 runs (light settings): from 7 s (4 atoms, 810 k-points) to 59 s (16 atoms, 200 k-points, spin-polarised) on 4 vCPUs (AMD EPYC), summing to 4.3 min.", "r²SCAN single point, 3 runs (spin-polarised): from 24 s (16 atoms, 256 k-points, light settings) to 49 s (16 atoms, 968 k-points) on 16 vCPUs (AMD EPYC), summing to 98 s.", "r²SCAN single point with band energies (4 atoms, 3,872 k-points, bands at 364 k-points, spin-polarised): 13 s on 16 vCPUs (AMD EPYC).", "Together these used 77 vCPU-minutes."]}}